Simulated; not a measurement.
{"formula": "HfTiPdAg", "space_group": "P4mm", "property": "magnetic moments under pressure", "method": {"name": "r²SCAN, from cells of slightly less and more volume with the shape and atoms relaxed, at 0 K", "program": "dft", "known_error": "In our tests of r²SCAN on three strongly magnetic metals, the net moment's fall with pressure was within 12% of the measured one in two of them, but three times too small in YFe₂, and in 29 crystals whose d ln m/d ln V was 1 or more, another meta-GGA found no magnetic order in half, and typically differed by a factor of two in the rest."}, "notes": ["The values leave out spin–orbit coupling."], "caution": "The crystal's structure or ground state is in some doubt; see the notes after the results.", "values": {"log_moment_slope_with_log_volume": 14.5, "hydrostatic_bulk_modulus_GPa": 129}, "structure": {"cell": {"a": 3.321, "c": 6.337}, "sites": [["Hf", "1a", 0, 0, 0], ["Ti", "1b", 0.5, 0.5, 0.2852], ["Pd", "1b", 0.5, 0.5, 0.7699], ["Ag", "1a", 0, 0, 0.5167]], "relaxed_in": "r²SCAN", "starting_structure": "a calculated one from the Alexandria database"}, "ground_state": {"method": "r²SCAN", "program": "dft", "energy_above_hull_meV_per_atom": 29, "magnetic_order": "antiferromagnetic", "kind_of_order_is_decided_in_this_method": false}, "notes_on_the_results": {"notes": ["With 2% less and more volume (steps of 0.02 in ln V), and the shape and atoms relaxed, in the same magnetic order, the pressure changes by +2.72 and −2.46 GPa, which is a bulk modulus of 129 GPa. Each 1% of volume changes a by 0.32% and c by 0.37%.", "The integral of the spin density's size, which is 0.18 μB per atom, changes by −33.02% when squeezed and by +25.13% when stretched, so d ln m/d ln V is 14.54.", "The remaining notes are on the crystal's structure and ground state.", "The magnetic order is undecided, since the lowest states are too close to rank with confidence. Only some starts reach its moments, and DFT often gives such a metal moments that the real one lacks, so this one's may not be real."]}, "run_times": {"this_property": ["r²SCAN relaxation in a fixed cell, 9 runs (8 atoms, 800 k-points, spin-polarised): from 27 s (3 steps) to 2.4 min (5 steps) on 16 vCPUs, summing to 12 min."]}}